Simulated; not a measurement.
{"formula": "SiO2", "space_group": "C2/c", "property": "point defect", "of": {"defect": "Al on Si's site", "site": ["Si", "8f", 0.216, 0.4081, 0.4588]}, "method": {"name": "DD-RSH-CAM supercell at one k-point, with the atoms held where r²SCAN left them after a search in PBEsol, and corrected for its size", "program": "VASP 6.6.1, with our DFT code for the band gap and the permittivities, and pydefect 0.10.1 for the correction", "known_error": "Four deep acceptors' levels were 0.4 to 1.2 eV deeper than measured."}, "notes": ["VASP then ran DD-RSH-CAM on four of the defect's structures and on the perfect cell, with the atoms held. Those are the states that were stable in r²SCAN or might become so, and the hybrid hasn't tested any other charge. The valence-band top is the perfect cell's highest level, moved by r²SCAN's step from its k-point to the true top, and the gap of 10.5 eV is DD-RSH-CAM's by our DFT code. DD-RSH-CAM's share of exact exchange falls from 100% at short range to 39% at long range, which is the inverse of the crystal's electronic permittivity, and is half way between at 0.3 Å.", "Only the nearest neighbours are listed, so longer bonds may be left out.", "In our tests on nine oxides of Zn, Cd or main-group metals, DD-RSH-CAM's gap was always wider than the measured one, by 0.7 eV on average. So this gap may be too wide, and levels may lie nearer one edge or both than is given.", "The remaining notes are on the crystal's structure and ground state.", "The measured crystal that matches it was made under high pressure, and may be only metastable at normal pressure.", "A real form can lie above another if it is made at high pressure or temperature. DFT can also misrank two forms, as r²SCAN puts rutile above anatase, and hcp Co above bcc.", "The gap in r²SCAN is typically 20 to 30% too narrow, by our tests."], "caution": "Some of these results are doubtful; see the notes after them.", "values": {"host_band_gap_eV": 10.51, "stable_charges": null, "transition_levels": [{"charges": "+2/0", "above_valence_band_eV": null, "below_conduction_band_eV": null}, {"charges": "0/-1", "above_valence_band_eV": 3.26, "below_conduction_band_eV": 7.25}]}, "structure": {"cell": {"a": 7.148, "b": 12.396, "c": 7.134, "beta": 119.56}, "sites": [["Si", "8f", 0.1822, 0.1415, 0.0725], ["Si", "8f", 0.216, 0.4081, 0.4588], ["O", "4c", 0.25, 0.25, 0], ["O", "4e", 0, 0.3659, 0.25], ["O", "8f", 0.0759, 0.1261, 0.5606], ["O", "8f", 0.209, 0.4617, 0.977], ["O", "8f", 0.2343, 0.3536, 0.6721]], "relaxed_in": "r²SCAN", "starting_structure": "a measured one from the Crystallography Open Database"}, "ground_state": {"method": "r²SCAN", "program": "our DFT code", "energy_above_hull_meV_per_atom": 14, "magnetic_order": "none"}, "notes_on_the_results": {"notes": ["Charges from +3 to −1 were calculated, in a supercell of 96 atoms whose images lie 11.3 Å apart. There, at one mean-value k-point, away from Γ, VASP relaxed 21 defect structures with PBEsol, and then, with r²SCAN, the best at each charge that the defect held. A relaxation stops, often at its first step in the second functional, once it is predicted to gain under 4 meV more in the first or 8 meV in the second, and that gain is counted. One that runs out of steps may have up to 50 meV left. The size correction (after Kumagai and Oba) uses a static permittivity of 5.0 to 5.2 by axis. Of two sites it is on the one that is lowest at a charge of −1, by 0.01 eV in PBEsol. Its other charges were started only there, and on another site its levels may differ.", "As the Fermi level rises through the gap, the defect's charge seems to go from +2 to 0, then −1. (+2/0) isn't settled: at a charge of +1, a further electron may well be held like the one before it, but this method can't show by how much. Whatever that state's energy, the charges +2 and 0 cross 2.16 eV above the valence-band top and 8.35 eV below the conduction-band bottom. The charge of 0 may not be stable at all, since the state at a charge of +1 may lie lower. (0/−1) lies 3.26 eV above the valence-band top and 7.25 eV below the conduction-band bottom.", "Counting from the valence-band top, the study from r²SCAN's energies, in HSE06's gap of 7.7 eV, has (0/−1) at 2.34 eV. That puts (0/−1) 5.37 eV below HSE06's conduction-band bottom. That study's energy at a charge of 0 isn't plain r²SCAN's, whose self-interaction tends to spread a carrier. The trapped hole's energy is taken from its orbital, as calculated in the same structure without that carrier.", "At a charge of −1, it has 4 O at 1.71 to 1.74 Å, where Si had 4 O at 1.62 Å. At a charge of 0, with one unpaired electron and 86% of the atoms' spin on one O, it has 4 O at 1.69 to 1.87 Å, where Si had 4 O at 1.62 Å. At a charge of +2, with one unpaired electron and 86% of the atoms' spin on one O, it has 4 O at 1.66 to 1.94 Å, where Si had 4 O at 1.62 Å (of which 1 O is now 2.10 Å away), and lies 1.1 Å off the site, and one O atom has moved 1.9 Å off its site, and two O have formed a bond of 1.38 Å.", "At a charge of +2, DD-RSH-CAM leaves a force of 1.5 eV/Å, net of any in the perfect cell, on an atom, so that state might gain up to some tenths of an eV by relaxing. With self-interaction taken out, the study in r²SCAN traps a hole 2.34 eV from the valence-band top, at a charge of 0. Methods can differ by half an eV or more on such a carrier, even on one structure.", "No starting structure put a second hole into the first one's distortion, so a state with two may lie lower than any here, which would deepen its level or add one.", "The remaining notes are on the crystal's structure and ground state.", "The crystal lies 14 meV per atom above another structure of this formula, a measured one (COD 9005017) in space group P3_221."]}, "run_times": {"this_property": ["Our DFT code, r²SCAN DFPT permittivity and Born charges with their ground state (24 atoms, 40 k-points, further k-points of its own for the field's response): 45 s on 4 vCPUs (Intel Xeon Platinum 8259CL).", "Our DFT code, RPA@r²SCAN dielectric matrix at one q-point with its ground state (24 atoms, 3 k-points, 1,147 empty bands, 150 eV screening cutoff): 15 s on 16 vCPUs (AMD EPYC).", "Our DFT code, DD-RSH-CAM single point (24 atoms, 3×3×3 k-mesh): 59 s on 16 vCPUs (AMD EPYC).", "Our DFT code, DD-RSH-CAM's screened stand-in single point with band energies (24 atoms, 3×3×3 k-mesh, bands at 1 k-point): 90 s on 16 vCPUs (Intel Xeon).", "Our DFT code, r²SCAN single point (24 atoms, 40 k-points): 9 s on 4 vCPUs (Intel Xeon Platinum 8488C).", "Our DFT code, HSE06 single point with band energies (24 atoms, 3×3×3 k-mesh, bands at 1 k-point): 50 s on 16 vCPUs (Intel Xeon).", "Our DFT code, r²SCAN single point with band energies (24 atoms, 4×4×4 k-mesh, bands at 4 k-points): 15 s on 4 vCPUs (Intel Xeon 6975P-C).", "Our DFT code, r²SCAN DFPT Γ-point phonons, permittivity and Born charges with their ground state (24 atoms, 40 k-points, further k-points of its own for the field's response): 2.4 min on 4 vCPUs (Intel Xeon 6975P-C).", "pydefect, finite-size charge corrections, 33 runs: 2 to 3 s each on 4 vCPUs, summing to 71 s.", "Its runs, timed or not, include those on the perfect crystal, and the semilocal search for the defect's structures."]}}